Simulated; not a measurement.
{"formula": "Ta2V3Co", "space_group": "R-3m", "property": "plasma frequency and Fermi velocity", "method": {"name": "r²SCAN", "program": "The DFT code and BoltzTraP2 26.3.1", "known_error": "In our tests on 28 metals, its plasma frequencies missed the measured ones by 13% in the median and were mostly too high, most of all in the magnets Fe and FeSn, at 1.7 and 2.6 times the measured."}, "notes": ["BoltzTraP2 interpolated the bands from 231 irreducible k-points. The sums over the Fermi surface are at 300 K, without spin–orbit coupling. The plasma frequency is Drude's, unscreened. All electrons are taken to have one mean free path λ, which isn't calculated. Correlations that make electrons heavier are left out.", "These are the figures of the magnetic order that is given, and can change much with that order.", "The remaining notes are on the crystal's structure and ground state.", "r²SCAN puts the magnetic metals Cr, Fe and Co too low in energy beside many of their compounds, so one that has been made can seem unstable, most of all where that element is among its competing phases.", "r²SCAN can give a metal moments that are too large, or that the real one lacks, and can choose the wrong order."], "values": {"plasma_frequency_eV": 3.51, "rms_fermi_velocity_1e5_m_per_s": 2.98, "resistivity_times_mean_free_path_1e-16_ohm_m2": 12.8, "lowest_plasma_frequency_eV": 3.43, "highest_plasma_frequency_eV": 3.66, "resistivity_times_mean_free_path_along_best_axis_1e-16_ohm_m2": 11.8, "resistivity_times_mean_free_path_along_worst_axis_1e-16_ohm_m2": 13.4, "spin_polarisation_of_current_percent": -3}, "structure": {"cell": {"a": 4.956, "c": 12.165}, "sites": [["Ta", "6c", 0, 0, 0.3728], ["V", "9d", 0.5, 0, 0.5], ["Co", "3a", 0, 0, 0]], "relaxed_in": "r²SCAN", "starting_structure": "a calculated one from the Alexandria database"}, "ground_state": {"method": "r²SCAN", "program": "dft", "energy_above_hull_meV_per_atom": 20, "magnetic_order": "ferromagnetic"}, "notes_on_the_results": {"notes": ["The plasma frequency is 3.43 eV in the ab plane and 3.66 along c, with a root mean square of 3.51.", "The resistivity times λ is 13.4 × 10⁻¹⁶ Ω m² in the ab plane and 11.8 along c, with a harmonic mean of 12.8.", "The mean plasma frequency is 2.44 eV for the majority spin and 2.52 eV for the minority spin, which add in squares. In these sums the two spins have 0.52 and 0.24 states per eV and atom, with root-mean-square velocities of 2.51 and 3.80 × 10⁵ m/s. With one relaxation time, the current's spin polarisation is 3%, in favour of the minority spin.", "The remaining notes are on the crystal's structure and ground state.", "Another structure of this formula, one from our own calculations in space group P6_3/mmc, lies 9 meV per atom below the crystal."]}, "run_times": {"this_property": ["r²SCAN single point with band energies, 3 runs (6 atoms, 1,024 k-points, spin-polarised): from 15 s (bands at 231 k-points) to 17 s (bands at 320 k-points) on 16 vCPUs, summing to 49 s.", "BoltzTraP2, band interpolation and Boltzmann transport, 2 runs (6 atoms, 11 bands): 6 s (111 irreducible k-points) and 7 s (231 irreducible k-points) on 4 vCPUs (AMD EPYC).", "Together these used 14 vCPU-minutes."]}}